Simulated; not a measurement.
{"formula": "Tl2PdI2Br4", "space_group": "C2/m", "property": "spin–orbit splittings at the band edges", "method": {"name": "r²SCAN with spin–orbit coupling", "program": "dft", "known_error": "In our tests on 11 semiconductors with no atom heavier than tellurium, r²SCAN's split-off energies were typically 5% under the measured ones (in Carrier and Wei, arXiv:cond-mat/0403409), while its gaps are usually too narrow, and its spin splittings have had only one test against measurement (Sakano et al., arXiv:1205.3005)."}, "notes": ["The bands, and so the gap, were made self-consistent with spin–orbit coupling, with no atom moved.", "The crystal has an inversion, which with time reversal keeps every level twofold, so no band's spins are split.", "Coordinates of k are in the reciprocal axes of the conventional cell.", "The remaining notes are on the crystal's structure and ground state.", "With spin–orbit coupling a gap in r²SCAN+rVV10 is usually too narrow, so it needn't be nearer the real one than the gap without."], "caution": "The crystal's structure or ground state is in some doubt; see the notes after the results.", "structure": {"cell": {"a": 11.814, "b": 7.35, "c": 8.264, "beta": 128.81}, "sites": [["Tl", "4i", 0.2508, 0, 0.7344], ["Pd", "2a", 0, 0, 0], ["I", "4i", 0.2843, 0, 0.3332], ["Br", "8j", 0.0422, 0.2393, 0.8297]], "relaxed_in": "r²SCAN+rVV10", "starting_structure": "a calculated one from the Alexandria database"}, "values": {"r²SCAN_gap_without_the_coupling_eV": 0.39, "r²SCAN_gap_with_the_coupling_eV": 0.28, "valence_top_at": "Γ", "conduction_bottom_at": "zone-boundary point k = (1, 0, 0)", "valence_spin_splitting_meV": 0, "valence_spin_splitting_coefficient_α_eV_Å": 0, "conduction_spin_splitting_meV": 0, "conduction_spin_splitting_coefficient_α_eV_Å": 0}, "ground_state": {"method": "r²SCAN+rVV10", "program": "dft", "energy_above_hull_meV_per_atom": 9, "magnetic_order": "none"}, "notes_on_the_results": {"notes": ["Without the coupling, neither edge is a threefold level that lies clear of the other bands, so no split-off energy is given.", "The remaining notes are on the crystal's structure and ground state.", "In r²SCAN+rVV10, a gap as narrow as this crystal's is often half the real one, or less."]}, "run_times": {"this_property": ["r²SCAN single point, 2 runs (9 atoms): 9 s (32 k-points) and 26 s (144 k-points) on 4 vCPUs (Intel Xeon).", "r²SCAN single point with band energies (9 atoms, 96 k-points, bands at 142 k-points): 21 s on 16 vCPUs (Intel Xeon).", "r²SCAN single point with band energies, 2 runs (9 atoms, 96 k-points): 19 s (bands at 19 k-points) and 28 s (bands at 34 k-points) on 4 vCPUs (Intel Xeon).", "r²SCAN+SOC single point with band energies (9 atoms, 60 k-points, with a search for the band edges over many further k-points): 19 s on 16 vCPUs (Intel Xeon).", "Together these used 16 vCPU-minutes."]}}